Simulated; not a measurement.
{"formula": "ZnSe", "space_group": "P6_3mc", "property": "Pockels effect", "method": {"name": "r²SCAN perturbation theory for χ⁽²⁾, the Raman tensors, the Born charges and the vibrations at Γ, in a clamped cell at 0 K and at low optical frequency", "program": "The DFT code, with our own scripts for combining those by Veithen, Gonze and Ghosez's formula", "known_error": "In our tests on ten bulk crystals with gaps over 1.5 eV in r²SCAN, a main entry was typically 16% from the measured one and 0.6 to 1.3 times it, but three or four times off against films of AlN and GaN, and other entries were rougher."}, "notes": ["r is in Voigt's notation, with x along a and z along c. Symmetry gives the entries that aren't listed, and all change sign in the inverted crystal.", "Each largest value is over all polarisations of the light and directions of the field. The field's sense, which isn't given, is the one that makes r positive, and its parts' signs follow that.", "A field E changes the refractive index n by −n³rE/2.", "The remaining notes are on the crystal's structure and ground state.", "The gap in r²SCAN is typically 20 to 30% too narrow, by our tests."], "caution": "Some of these results are doubtful; see the notes after them.", "structure": {"cell": {"a": 4, "c": 6.57}, "sites": [["Zn", "2b", "1/3", "2/3", 0], ["Se", "2b", "1/3", "2/3", 0.374]], "relaxed_in": "r²SCAN", "starting_structure": "a measured one from the Crystallography Open Database"}, "values": {"largest_r_pm_per_V": 2.68, "largest_n3r_pm_per_V": 43.2, "largest_n3r_over_the_permittivity_along_the_field_pm_per_V": 4.5, "of_the_largest_r": {"light_polarised": "along c", "field": "along c", "electrons_part_pm_per_V": 2.44, "ions_part_pm_per_V": 0.24, "clamped_permittivity_along_the_field": 9.59, "vibrations_that_give_most": [{"frequency_cm-1": 203, "part_pm_per_V": 0.24, "kinetic_energy": "55% on Zn and 45% on Se"}]}, "r_pm_per_V": {"r33": -2.68, "r13": 1.24, "r51": 1.19}, "electrons_parts_pm_per_V": {"r33": -2.44, "r13": 1.01, "r51": 0.99}, "ions_parts_pm_per_V": {"r33": -0.24, "r13": 0.23, "r51": 0.2}, "refractive_indices_for_light_polarised": {"across c": 2.502, "along c": 2.525}}, "measured": ["Measured on ZnSe (F-43m): refractive index 2.4 (mean value).", "Measured on ZnSe (F-43m): refractive index 2.4 (infrared).", "Measured on ZnSe (F-43m): refractive index 2.44 (in the infrared).", "Measured on ZnSe (F-43m): refractive index 2.43 (below the gap).", "Measured on ZnSe (F-43m): refractive index 2.62 (average index)."], "ground_state": {"method": "r²SCAN", "program": "dft", "energy_above_hull_meV_per_atom": 0, "magnetic_order": "none"}, "notes_on_the_results": {"notes": ["The electrons' response keeps r²SCAN's own gap, which is about 1.9 eV on its k-mesh, though a mesh can miss the band edges. The cell is clamped, as above its acoustic resonances, so the part that a piezoelectric strain adds is left out.", "The product n³r is largest for about the same light and field as r.", "The ratio of n³r to the clamped permittivity along the field is largest for about the same light and field as r.", "The k-points, the basis and the real-space grids leave an error of up to about 21% of the largest entry of χ⁽²⁾ or of the Raman tensors. That is the program's own bound, whose part from the k-points was 2 to 25 times the true error in our tests."]}, "run_times": {"this_property": ["r²SCAN DFPT Raman tensors and χ⁽²⁾ with their ground state, 3 runs (4 atoms): from 2.1 min (144 k-points, 600-point k-mesh for the field's response in a reduced basis) to 16 min (320 k-points, 1,568-point k-mesh for the field's response in a reduced basis) on 16 vCPUs, summing to 26 min.", "r²SCAN DFPT Γ-point phonons, permittivity and Born charges with their ground state (4 atoms, 196 k-points, 600-point k-mesh for the field's response in a reduced basis): 88 s on 4 vCPUs (AMD EPYC).", "Together these used 6.9 vCPU-hours."]}}